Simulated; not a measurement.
{"formula": "NaLi2AgS2", "space_group": "Ibam", "property": "spin–orbit splittings at the band edges", "method": {"name": "r²SCAN with spin–orbit coupling", "program": "dft", "known_error": "In our tests on 11 semiconductors with no atom heavier than tellurium, r²SCAN's split-off energies were typically 5% under the measured ones (in Carrier and Wei, arXiv:cond-mat/0403409), while its gaps are usually too narrow, and its spin splittings have had only one test against measurement (Sakano et al., arXiv:1205.3005)."}, "notes": ["The bands, and so the gap, were made self-consistent with spin–orbit coupling, with no atom moved.", "The crystal has an inversion, which with time reversal keeps every level twofold, so no band's spins are split.", "Coordinates of k are in the reciprocal axes of the conventional cell.", "The remaining notes are on the crystal's structure and ground state.", "r²SCAN puts Cu's and Ag's filled d levels too high, so such a compound's gap is typically 0.6 to 1.1 eV too narrow, and can close."], "values": {"r²SCAN_gap_without_the_coupling_eV": 2.91, "r²SCAN_gap_with_the_coupling_eV": 2.9, "valence_top_at": "zone-boundary point k = (0, 1, 0)", "conduction_bottom_at": "near k = (0, 0.08, 0)", "valence_spin_splitting_meV": 0, "valence_spin_splitting_coefficient_α_eV_Å": 0, "conduction_spin_splitting_meV": 0, "conduction_spin_splitting_coefficient_α_eV_Å": 0}, "structure": {"cell": {"a": 5.924, "b": 12.146, "c": 6.311}, "sites": [["Na", "4a", 0, 0, 0.25], ["Li", "8g", 0, 0.2611, 0.25], ["Ag", "4d", 0.5, 0, 0], ["S", "8j", 0.2373, 0.1484, 0]], "relaxed_in": "r²SCAN", "starting_structure": "a calculated one, made by putting other elements into a structure from the Materials Project or the Crystallography Open Database and relaxing it with the learned potential PET-OMat"}, "ground_state": {"method": "r²SCAN", "program": "dft", "energy_above_hull_meV_per_atom": 10, "magnetic_order": "none"}, "notes_on_the_results": {"notes": ["Without the coupling, neither edge is a threefold level that lies clear of the other bands, so no split-off energy is given."]}, "run_times": {"this_property": ["r²SCAN+SOC single point with band energies (12 atoms, 48 k-points, with a search for the band edges over many further k-points): 11 s on 16 vCPUs (Intel Xeon)."]}}